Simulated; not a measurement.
{"formula": "BiFeSe", "space_group": "Pbca", "property": "electric field gradients and quadrupole couplings", "method": {"name": "r²SCAN", "program": "dft", "known_error": "In our tests on 74 crystals, none a known magnet or with a U, 83 quadrupole couplings lay typically 10% from the measured ones, but small ones can be far off, and in four salts with nearly degenerate d orbitals Fe's Mössbauer splittings were mostly 1.6 to 3 times too large."}, "notes": ["The gradients are for atoms at rest. Vzz is the tensor's principal value of largest size. A coupling is the size of eQVzz/h, for the isotope's tabulated quadrupole moment Q (Stone, IAEA, INDC(NDS)-0833, 2021, and for Bi arXiv:2503.19488). The gradients are calculated with harder PAW data than usual, which can change the gradients at elements other than Bi by about a tenth.", "Spin–orbit coupling is left out, which can move the gradients at and beside Bi. In our tests it moved some heavy elements' by next to nothing, and Bi's in Bi₂Se₃ by over half.", "The gradients are those of the magnetic state, whose order, uneven filling of the orbitals or slight distortion can give a site a gradient or an asymmetry that the structure's symmetry forbids. Where it makes a site's atoms differ, the largest is given. An NQR line leaves out the hyperfine field of that order, which would split it.", "The remaining notes are on the crystal's structure and ground state.", "r²SCAN can give a metal moments that are too large, or that the real one lacks, and can choose the wrong order."], "caution": "Some of these results are doubtful; see the notes after them.", "structure": {"cell": {"a": 6.531, "b": 6.537, "c": 12.654}, "sites": [["Fe", "8c", -0.0195, 0.1865, 0.1498], ["Bi", "8c", 0.1406, 0.6833, 0.5654], ["Se", "8c", 0.1248, 0.0547, 0.3188]], "relaxed_in": "r²SCAN", "starting_structure": "a guess, made by putting other elements into a known structure and scaling its cell"}, "values": {"sites": {"Fe": {"Vzz_1e21_V_per_m2": 11.3, "asymmetry": 0.08}, "Bi": {"Vzz_1e21_V_per_m2": 81.5, "asymmetry": 0.09, "Vzz_axis": "towards a neighbouring Se", "isotope": "209Bi", "quadrupole_coupling_size_MHz": 831, "highest_NQR_line_MHz": 138}, "Se": {"Vzz_1e21_V_per_m2": 9.55, "asymmetry": 0.3}}}, "ground_state": {"method": "r²SCAN", "program": "dft", "energy_above_hull_meV_per_atom": 240, "magnetic_order": "antiferromagnetic"}, "notes_on_the_results": {"notes": ["Among the atoms of Bi, Vzz lies along 4 different directions.", "By Löwdin's projections, Bi's p orbital along the axis of Vzz holds 0.81 electrons, and the two across it 1.19 each on average. These counts move charge from anions to cations, so they compare only between sites with like neighbours, and to about 0.03 electron. In our tests such counts followed large changes of a gradient, but not always those of about 10%.", "At Fe and Se, a coarser mesh of k-points may change the gradient by up to a quarter, or by 0.04 × 10²¹ V/m² where it is small.", "The remaining notes are on the crystal's structure and ground state.", "Another structure of this formula, one built by analogy with a form of FeSbSe, in space group P2_1/c, lies 26 meV per atom below the crystal."]}, "run_times": {"this_property": ["r²SCAN single point with electric field gradients (24 atoms, 392 k-points, spin-polarised, 800 eV cutoff): 35 min on 32 vCPUs (AMD EPYC).", "r²SCAN single point with electric field gradients (24 atoms, 180 k-points, spin-polarised, 800 eV cutoff): 14 min on 16 vCPUs (Intel Xeon).", "r²SCAN single point (24 atoms, 180 k-points, spin-polarised): 3.9 min on 16 vCPUs (AMD EPYC).", "Together these used 23 vCPU-hours."]}}